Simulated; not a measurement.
{"formula": "Ag3IrBr2F6", "space_group": "C2/m", "property": "Bader charges", "method": {"name": "r²SCAN, with Bader's analysis of the density", "program": "our DFT code", "known_error": "In our tests on over 100 crystals, our DFT code's and VASP's mean charges of an element differed by 0.01 e in the median, and by about 0.3 e at most, in perchlorates, where our DFT code's match a calculation with all the electrons."}, "notes": ["Sites are numbered by element in the order of the structure's list, and are given only where an element's atoms differ by 0.05 e or more.", "A Bader charge is not an oxidation state: in a salt it's usually smaller, and in an alloy it also counts how the atoms share the space.", "Our own script averages the atoms' charges, and gives any maximum of the density on a bond between two like atoms of a non-metal or metalloid to those atoms.", "The values leave out spin–orbit coupling.", "The remaining notes are on the crystal's structure and ground state.", "The magnetic orders were compared without spin–orbit coupling, which is strong on Ir, and can change which is lowest.", "r²SCAN can choose the wrong magnetic order, or give one to a crystal that really has none."], "caution": "The crystal's structure or ground state is in some doubt; see the notes after the results.", "structure": {"cell": {"a": 13.439, "b": 6.741, "c": 4.721, "beta": 88.87}, "sites": [["Ag", "2a", 0, 0, 0], ["Ag", "4f", 0.25, 0.25, 0.5], ["Ir", "2d", 0, 0.5, 0.5], ["Br", "4i", 0.1883, 0, 0.1323], ["F", "4i", 0.3862, 0, 0.739], ["F", "8j", 0.0653, 0.2925, 0.7076]], "relaxed_in": "r²SCAN", "starting_structure": "a calculated one from the Alexandria database"}, "values": {"mean_charges_e": {"Ag": 0.69, "Ir": 2.34, "Br": -0.38, "F": -0.61}, "charges_of_unlike_sites_e": {"Ag1": 0.75, "Ag2": 0.65}, "mean_basin_volumes_Å3": {"Ag": 20.1, "Ir": 11.6, "Br": 29.6, "F": 13.8}}, "ground_state": {"method": "r²SCAN", "program": "our DFT code", "energy_above_hull_meV_per_atom": 0, "magnetic_order": "antiferromagnetic"}, "notes_on_the_results": {"notes": ["The remaining notes are on the crystal's structure and ground state.", "Without a U, the gap in r²SCAN of a compound with moments on an open d shell can be several times too narrow."]}, "run_times": {"this_property": ["Our DFT code, r²SCAN single point with Bader charges (24 atoms, 216 k-points, spin-polarised): 1.7 min on 16 vCPUs (Intel Xeon)."]}}